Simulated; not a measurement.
{"series": "Ni adatoms on faces of Pd", "what_changes": "the face", "about": "These values are gathered from the members' own records, and the series may have further members that aren't given here. A pair of members is compared in the methods that have both. The methods disagree on it if two put it in opposite orders, each by more than any stated margin, and it's otherwise too close to tell if one is within that margin. Signs are counted likewise. A percentage is null where the mean size is within the margin. Agreement between methods doesn't show that they're right.", "quantities": [{"quantity": "barrier for hopping, in the easiest direction, in eV", "methods_and_checks": ["Plane-wave PAW in the DFT code. Sites and paths were searched on a learned potential that was corrected to each member's first method, and were converged in every semilocal one, while any hybrid's values are single points. A barrier for hopping is the highest saddle on the lowest route that was found from the adatom's lowest site to a copy of it, less that site's energy. On flat faces, mostly of metals, r²SCAN+rVV10's barriers have a median error of 26% against 87 measurements, which misses our mark of 20%."], "members": [{"member": "Pd(100)", "note": "Its own record lists a doubt.", "PBEsol": 0.976, "r²SCAN+rVV10": 0.875, "RPBE": 0.826}, {"member": "Pd(111)", "note": "Its own record lists a doubt.", "PBEsol": 0.147, "r²SCAN+rVV10": 0.173, "RPBE": 0.134}], "agreement": {"margin": 0.02, "all methods": {"on_each_member's_sign": {"agree": 2, "disagree": 0}, "on_each_pair's_order": {"agree": 1, "disagree": 0}}, "r²SCAN+rVV10 against PBEsol": {"on_each_member's_sign": {"agree": 2, "disagree": 0}, "on_each_pair's_order": {"agree": 1, "disagree": 0}, "mean_difference": -0.0375, "mean_absolute_difference_as_percent_of_the_mean_size": 11.3, "mean_absolute_difference_in_changes_between_members_as_percent_of_their_mean_size": 15.3}, "RPBE against PBEsol": {"on_each_member's_sign": {"agree": 2, "disagree": 0}, "on_each_pair's_order": {"agree": 1, "disagree": 0}, "mean_difference": -0.0815, "mean_absolute_difference_as_percent_of_the_mean_size": 14.5, "mean_absolute_difference_in_changes_between_members_as_percent_of_their_mean_size": 16.5}}}, {"quantity": "adsorption energy, in eV", "methods_and_checks": ["Plane-wave PAW in the DFT code. Sites and paths were searched on a learned potential that was corrected to each member's first method, and were converged in every semilocal one, while any hybrid's values are single points. An adsorption energy is from the clean slab and the free atom, and is negative where the atom binds. Against 26 measured adsorption energies of metal atoms, nearly all on metals, r²SCAN+rVV10's median error is 26% (0.53 eV; always guessing the measured median gives 15%), and it binds too strongly in 21. That misses our mark of 10%."], "members": [{"member": "Pd(100)", "note": "Its own record lists a doubt.", "PBEsol": -4.562, "r²SCAN+rVV10": -4.217, "RPBE": -3.437}, {"member": "Pd(111)", "note": "Its own record lists a doubt.", "PBEsol": -4.039, "r²SCAN+rVV10": -3.79, "RPBE": -3.016}], "agreement": {"margin": 0.02, "all methods": {"on_each_member's_sign": {"agree": 2, "disagree": 0}, "on_each_pair's_order": {"agree": 1, "disagree": 0}}, "r²SCAN+rVV10 against PBEsol": {"on_each_member's_sign": {"agree": 2, "disagree": 0}, "on_each_pair's_order": {"agree": 1, "disagree": 0}, "mean_difference": 0.297, "mean_absolute_difference_as_percent_of_the_mean_size": 6.9, "mean_absolute_difference_in_changes_between_members_as_percent_of_their_mean_size": 18.4}, "RPBE against PBEsol": {"on_each_member's_sign": {"agree": 2, "disagree": 0}, "on_each_pair's_order": {"agree": 1, "disagree": 0}, "mean_difference": 1.07, "mean_absolute_difference_as_percent_of_the_mean_size": 25.0, "mean_absolute_difference_in_changes_between_members_as_percent_of_their_mean_size": 19.5}}}]}